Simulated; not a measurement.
{"formula": "Tl2Sn2Se3", "space_group": "C2/m", "property": "Mössbauer parameters", "of": {"nucleus": "119Sn"}, "method": {"name": "r²SCAN+rVV10", "program": "dft", "known_error": "These runs use's own PAW data, which differ from the ground state's."}, "notes": ["The parameters are for atoms at rest. Velocities are for the γ ray of 23.87 keV. The splitting has the sign of eQVzz, for the excited level's tabulated quadrupole moment Q of −132 mb (Stone, IAEA, INDC(NDS)-0833, 2021).", "The isomer shift is against CaSnO₃ or SnO₂, from the density at the nucleus by a straight line that is fitted to the measured shifts of 27 sites. How well it ranks similar crystals hasn't been tested.", "Spin–orbit coupling is left out, which can move the gradients at and beside Tl and Sn. In our tests it moved some heavy elements' by next to nothing, and Bi's in Bi₂Se₃ by over half."], "caution": "The crystal's structure or ground state is in some doubt; see the notes after the results.", "values": {"sites": {"Sn": {"isomer_shift_mm_per_s": 3.34, "quadrupole_splitting_mm_per_s": 1.26, "Vzz_1e21_V_per_m2": -15.2, "asymmetry": 0.01, "Vzz_axis": "towards a neighbouring Se"}}}, "structure": {"cell": {"a": 14.085, "b": 4.236, "c": 6.827, "beta": 94.75}, "sites": [["Tl", "4i", 0.109, 0, 0.4093], ["Sn", "4i", 0.3708, 0, 0.1339], ["Se", "2a", 0, 0, 0], ["Se", "4i", 0.2729, 0, 0.7781]], "relaxed_in": "r²SCAN+rVV10", "starting_structure": "a calculated one from the Alexandria database"}, "ground_state": {"method": "r²SCAN+rVV10", "program": "dft", "energy_above_hull_meV_per_atom": 16, "magnetic_order": "none"}, "notes_on_the_results": {"notes": ["By Löwdin's projections in the DFT code, Sn's valence shell holds 1.77 s and 1.80 p electrons, of which the p orbital along the axis of Vzz holds 0.67 electrons, and the two across it 0.56 each on average. These counts move charge from anions to cations, so they compare only between sites with like neighbours, and to about 0.03 electron. In our tests an imbalance of under 0.2 electron followed the gradient poorly. In a few test crystals an s electron was worth about +3.6 mm/s of shift, and a p electron −0.4.", "The remaining notes are on the crystal's structure and ground state.", "The ground state's bands, in r²SCAN+rVV10, touch or overlap only slightly, and that functional can close a real gap."]}, "run_times": {"this_property": ["r²SCAN+rVV10 single point with electric field gradients (7 atoms, 2,000 k-points): 43 s on 16 vCPUs (Intel Xeon).", "r²SCAN+rVV10 single point with electric field gradients on a coarser k-mesh as a check (7 atoms, 1,024 k-points): 67 s on 4 vCPUs (Intel Xeon).", "r²SCAN+rVV10 single point (7 atoms, 200 k-points): 47 s on 4 vCPUs (Intel Xeon).", "Together these used 19 vCPU-minutes."]}}